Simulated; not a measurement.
{"formula": "LaRu3Si7", "space_group": "R-3c", "property": "Bader charges", "method": {"name": "r²SCAN, with Bader's analysis of the density", "program": "our DFT code", "known_error": "In our tests on over 100 crystals, our DFT code's and VASP's mean charges of an element differed by 0.01 e in the median, and by about 0.3 e at most, in perchlorates, where our DFT code's match a calculation with all the electrons."}, "notes": ["Sites are numbered by element in the order of the structure's list, and are given only where an element's atoms differ by 0.05 e or more.", "A Bader charge is not an oxidation state: in a salt it's usually smaller, and in an alloy it also counts how the atoms share the space.", "Our own script averages the atoms' charges, and gives any maximum of the density on a bond between two like atoms of a non-metal or metalloid to those atoms.", "Electrons between the atoms, as in an electride, count as an atom's unless the density has a maximum there."], "structure": {"cell": {"a": 7.675, "c": 20.108}, "sites": [["La", "6b", 0, 0, 0], ["Ru", "18e", 0.33, 0, 0.25], ["Si", "6a", 0, 0, 0.25], ["Si", "36f", 0.0056, 0.1954, 0.1404]], "relaxed_in": "r²SCAN", "starting_structure": "a calculated one from the Alexandria database"}, "values": {"mean_charges_e": {"La": 1.47, "Ru": -0.95, "Si": 0.2}, "charges_of_unlike_sites_e": {"Si1": 0.25, "Si2": 0.19}, "mean_basin_volumes_Å3": {"La": 18.5, "Ru": 18.2, "Si": 14.0}}, "ground_state": {"method": "r²SCAN", "program": "our DFT code", "energy_above_hull_meV_per_atom": 132, "magnetic_order": "none"}, "run_times": {"this_property": ["Our DFT code, r²SCAN single point with Bader charges (22 atoms, 320 k-points): 20 s on 16 vCPUs (AMD EPYC)."]}}